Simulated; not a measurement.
{"series": "RuO* → Ru* + O*, on the clean faces of conductors", "what_changes": "the face", "about": "These values are gathered from the members' own records, and the series may have further members that aren't given here. A pair of members is compared in the methods that have both. The methods disagree on it if two put it in opposite orders, each by more than any stated margin, and it's otherwise too close to tell if one is within that margin. Signs are counted likewise. A percentage is null where the mean size is within the margin. Agreement between methods doesn't show that they're right.", "quantities": [{"quantity": "the reaction's energy, in eV", "methods_and_checks": ["Plane-wave PAW DFT. rev-vdW-DF2 made the structures and vibrations, from starts that learned potentials proposed, and r²SCAN+rVV10, optB88-vdW and RPBE are single points on those structures. optB88-vdW is close kin to rev-vdW-DF2, so their agreement shows little, and RPBE has no dispersion, so it binds large fragments too weakly. A star marks what is adsorbed. Each fragment is alone in its cell on a clean face, where a film that grows is crowded and rough. Energies are electronic, with no zero-point energy unless they say so. Against 9 binding energies of H, O and small molecules on Ru, Rh and Ir, derived from measurements, the mean absolute error was 0.33 eV (29% of the mean size) in rev-vdW-DF2, 0.49 (43%) in r²SCAN+rVV10, 0.33 (29%) in optB88-vdW and 0.29 (25%) in RPBE. In rev-vdW-DF2, all of them were too strong. RPBE's error is mostly that of NH₃ and two alkanes, which it binds too weakly or not at all. In rev-vdW-DF2, 7 differences between them of over 0.2 eV (0.61 on average) were 25% off, and 100% had the right sign. So rev-vdW-DF2 missed our pass mark (0.2 eV and 25%, with differences under 50% off and 85% right in sign). Trends between faces are barely tested. No measured case had a halogen, a precursor or a large ligand, or was on Mo or a compound. In all 26 whole reactions that were checked against tabulated enthalpies (of metal halides, carbonyls and RuO₄), all four methods put the way from the gaseous precursor to the film too far uphill, by a mean 1.6 to 1.9 eV a molecule (47% to 57% of the mean size). Their spread doesn't show this error, and how it's shared among the steps is unknown."], "members": [{"member": "CsCl-type RuSi(110)", "rev-vdW-DF2": -0.24, "r²SCAN+rVV10": -0.58, "optB88-vdW": -0.29, "RPBE": 0.1}, {"member": "Ru(0001)", "rev-vdW-DF2": -0.51, "r²SCAN+rVV10": -0.65, "optB88-vdW": -0.51, "RPBE": -0.15}, {"member": "Ru(10-11)", "rev-vdW-DF2": -0.28, "r²SCAN+rVV10": -0.23, "optB88-vdW": -0.29, "RPBE": -0.29}, {"member": "Ru(10-15)", "rev-vdW-DF2": -0.02, "r²SCAN+rVV10": -0.02, "optB88-vdW": -0.04, "RPBE": -0.05}, {"member": "RuAl(100)", "rev-vdW-DF2": -0.44, "r²SCAN+rVV10": -0.22, "optB88-vdW": -0.51, "RPBE": -0.57}, {"member": "RuAl(110)", "rev-vdW-DF2": -0.54, "r²SCAN+rVV10": -0.72, "optB88-vdW": -0.59, "RPBE": -0.16}], "agreement": {"margin": 0.05, "all methods but RPBE": {"on_each_member's_sign": {"agree": 5, "disagree": 0, "too_close_to_tell": 1}, "on_each_pair's_order": {"agree": 10, "disagree": 1, "too_close_to_tell": 4}}, "all methods": {"on_each_member's_sign": {"agree": 4, "disagree": 1, "too_close_to_tell": 1}, "on_each_pair's_order": {"agree": 6, "disagree": 7, "too_close_to_tell": 2}}, "r²SCAN+rVV10 against rev-vdW-DF2": {"on_each_member's_sign": {"agree": 5, "disagree": 0, "too_close_to_tell": 1}, "on_each_pair's_order": {"agree": 11, "disagree": 1, "too_close_to_tell": 3}, "mean_difference": -0.065, "mean_absolute_difference_as_percent_of_the_mean_size": 45.8, "mean_absolute_difference_in_changes_between_members_as_percent_of_their_mean_size": 101.7}, "optB88-vdW against rev-vdW-DF2": {"on_each_member's_sign": {"agree": 5, "disagree": 0, "too_close_to_tell": 1}, "on_each_pair's_order": {"agree": 12, "disagree": 0, "too_close_to_tell": 3}, "mean_difference": -0.0333, "mean_absolute_difference_as_percent_of_the_mean_size": 9.9, "mean_absolute_difference_in_changes_between_members_as_percent_of_their_mean_size": 14.0}, "RPBE against rev-vdW-DF2": {"on_each_member's_sign": {"agree": 4, "disagree": 1, "too_close_to_tell": 1}, "on_each_pair's_order": {"agree": 8, "disagree": 5, "too_close_to_tell": 2}, "mean_difference": 0.152, "mean_absolute_difference_as_percent_of_the_mean_size": 61.6, "mean_absolute_difference_in_changes_between_members_as_percent_of_their_mean_size": 114.0}}}, {"quantity": "the barrier, as the rise from the reactants to the highest of them, the top and the products, in eV", "methods_and_checks": ["Plane-wave PAW DFT. rev-vdW-DF2 made the structures and vibrations, from starts that learned potentials proposed, and r²SCAN+rVV10, optB88-vdW and RPBE are single points on those structures. optB88-vdW is close kin to rev-vdW-DF2, so their agreement shows little, and RPBE has no dispersion, so it binds large fragments too weakly. A star marks what is adsorbed. Each fragment is alone in its cell on a clean face, where a film that grows is crowded and rough. Energies are electronic, with no zero-point energy unless they say so. Against 15 barriers of small molecules on Ru, Rh, Ir and NiAl, derived from measurements (three are those of functionals that match molecular beams, one of them RPBE), the mean absolute error was 0.41 eV (46% of the mean size) in rev-vdW-DF2, 0.50 (55%) in r²SCAN+rVV10, 0.35 (39%) in optB88-vdW and 0.16 (18%) in RPBE. On average rev-vdW-DF2 put the 7 from the gas 0.56 eV (77%) too low, the 5 splittings on the surface 0.29 eV (31%) too low and the 3 recombinations 0.28 eV (22%) too high. In rev-vdW-DF2, 29 differences between them of over 0.2 eV (0.87 on average) were 58% off, and 86% had the right sign. So rev-vdW-DF2 missed our pass mark (0.2 eV and 25%, with differences under 50% off and 85% right in sign). RPBE met it. Trends between faces are barely tested. No measured case had a halogen, a precursor or a large ligand, or was on Mo or a silicide. In all 26 whole reactions that were checked against tabulated enthalpies (of metal halides, carbonyls and RuO₄), all four methods put the way from the gaseous precursor to the film too far uphill, by a mean 1.6 to 1.9 eV a molecule (47% to 57% of the mean size). Their spread doesn't show this error, and how it's shared among the steps is unknown."], "members": [{"member": "CsCl-type RuSi(110)", "rev-vdW-DF2": 0.68, "r²SCAN+rVV10": 0.45, "optB88-vdW": 0.6, "RPBE": 0.95}, {"member": "Ru(0001)", "rev-vdW-DF2": 0.33, "r²SCAN+rVV10": 0.27, "optB88-vdW": 0.33, "RPBE": 0.66}, {"member": "Ru(10-11)", "rev-vdW-DF2": 0.22, "r²SCAN+rVV10": 0.25, "optB88-vdW": 0.21, "RPBE": 0.25}, {"member": "Ru(10-15)", "rev-vdW-DF2": 0.81, "r²SCAN+rVV10": 0.87, "optB88-vdW": 0.76, "RPBE": 0.81}, {"member": "RuAl(100)", "note": "The top had the program's warning on its electronic state: unconfirmed state.", "rev-vdW-DF2": 0.52, "r²SCAN+rVV10": 0.56, "optB88-vdW": 0.51, "RPBE": 0.53}, {"member": "RuAl(110)", "rev-vdW-DF2": 0.23, "r²SCAN+rVV10": 0.19, "optB88-vdW": 0.16, "RPBE": 0.54}], "agreement": {"margin": 0.05, "all methods but RPBE": {"on_each_member's_sign": {"agree": 6, "disagree": 0}, "on_each_pair's_order": {"agree": 12, "disagree": 1, "too_close_to_tell": 2}}, "all methods": {"on_each_member's_sign": {"agree": 6, "disagree": 0}, "on_each_pair's_order": {"agree": 9, "disagree": 4, "too_close_to_tell": 2}}, "r²SCAN+rVV10 against rev-vdW-DF2": {"on_each_member's_sign": {"agree": 6, "disagree": 0}, "on_each_pair's_order": {"agree": 12, "disagree": 1, "too_close_to_tell": 2}, "mean_difference": -0.0333, "mean_absolute_difference_as_percent_of_the_mean_size": 16.5, "mean_absolute_difference_in_changes_between_members_as_percent_of_their_mean_size": 40.5}, "optB88-vdW against rev-vdW-DF2": {"on_each_member's_sign": {"agree": 6, "disagree": 0}, "on_each_pair's_order": {"agree": 14, "disagree": 0, "too_close_to_tell": 1}, "mean_difference": -0.0367, "mean_absolute_difference_as_percent_of_the_mean_size": 7.9, "mean_absolute_difference_in_changes_between_members_as_percent_of_their_mean_size": 13.8}, "RPBE against rev-vdW-DF2": {"on_each_member's_sign": {"agree": 6, "disagree": 0}, "on_each_pair's_order": {"agree": 11, "disagree": 2, "too_close_to_tell": 2}, "mean_difference": 0.158, "mean_absolute_difference_as_percent_of_the_mean_size": 34.1, "mean_absolute_difference_in_changes_between_members_as_percent_of_their_mean_size": 62.1}}}]}